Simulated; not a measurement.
{"material": "amorphous SiO₂/largely crystalline HfO₂ with an oxide layer of 75% Li and 25% Sc", "family": "dipole layers between amorphous silica and largely crystalline hafnia", "design": {"dopant": "Li", "codopant": "Sc", "share": 25}, "added_cations_1e14_per_cm2": {"Li": 5.44, "Sc": 1.81}, "method": "Learned potentials made this structure. NEP89 quenched the two films, and PET-MAD relaxed them, and then, with every mass set to 25 u, melted the middle of the stack at 5000 K, held it at 3200 K for 4.5 ps, cooled it to 1400 K in 9 ps and then to 100 K, and relaxed it. r²SCAN at 500 eV (PAW, Γ point, dipole correction) then relaxed it for up to 12 steps, towards 0.12 eV/Å. Atoms tagged 0 stayed where the potentials put them, and those tagged 2 moved as one body. The undoped stacks' and crystalline oxides' values were calculated beforehand in the DFT code, with the same PAW files. A threshold shift is the vacuum step of a blank, which is the same stack with a layer of HfO₂, less this stack's.", "check_against_measurements": "This method missed its check: for six elements, differences between mean shifts were 0.32 V off, where 0.25 was allowed and predicting no change gives 0.44. That supports a large change's direction, and not its size. The other quantities are unchecked. No measured shift was compared for Li. Measured with Sc alone, in other stacks: −0.05 V for a whole film of its oxide, with fixed charge taken out (Adachi et al., ECS Transactions 11(4), 157, 2007).", "limits": "There is no silicon channel, gate metal or fixed charge, and the layer was put at the interface by hand. The potentials have no explicit long-range electrostatics. PET-MAD's energies favour large dipoles more than r²SCAN's do, so it probably exaggerates differences between layers. The slab's free faces can set its gap. The melt's height is fixed by an assumed volume for each oxide, which the added thickness mostly repeats.", "note": "This is one small glass. Its step scatters from glass to glass by 0.6 to 1.2 V, depending on the layer, so only the mean of many is a prediction. A state's shares are as the DFT code divides it among the atoms, and another division would give other shares.", "zero_of_the_shifts": "The blank only adds HfO₂ to HfO₂, which should shift nothing, yet its vacuum step lies 0.26 ± 0.05 V from that of the stack with no layer, for an unknown cause. So the zero of these shifts is unsure by about that much, and those from the blank were mostly more negative than the measured ones.", "threshold_shift_of_all_cells_V": {"mean": -0.676, "standard_error": 0.066, "cells": 127, "mean_from_the_stack_with_no_layer": -0.414}, "r2SCAN": {"vacuum_step_hafnia_less_silica_eV": -0.684, "slab_gap_eV": 4.191, "highest_filled_state_shares": {"Si": 0.0, "O": 0.94, "Hf": 0.04, "Li": 0.01, "Sc": 0.0}, "lowest_empty_state_shares": {"Si": 0.0, "O": 0.41, "Hf": 0.58, "Li": 0.0, "Sc": 0.01}, "threshold_shift_V": -0.709, "largest_force_left_eV_per_angstrom": 0.059, "dopants": {"Li": {"effective_coordination_number": 3.06, "oxygen_bond_angstrom": 1.954, "share_of_its_oxygens_on_Si": 0.56, "share_of_its_oxygens_on_Hf": 0.72}, "Sc": {"effective_coordination_number": 5.41, "oxygen_bond_angstrom": 2.117, "share_of_its_oxygens_on_Si": 0.2, "share_of_its_oxygens_on_Hf": 0.9}}, "Si_O_Si_bridges": 41, "oxygens_on_one_Si": 14, "O_O_bonds": 0}, "structure_from_the_learned_potentials": {"cell_angstrom": [10.5, 10.5, 28.0], "elements": "Si O O O O O O O O O Si Si O Si O O O O O Si O O Si Si Si O O Si O O O O O Si Si Si Si O O O Si O Si O O Si O Si O O O O O O O Si Si O O Si O Si Si O O Si O O O O O Si Hf Hf O Hf Hf O O O Hf O Hf O O O O O O O O O O O Hf Hf O O O O O O O O O O O Hf O O O Hf O Hf Hf O Hf O O Hf O Hf Hf O O Hf O O Hf O O Hf Hf O Hf O O O Hf O Hf O O Hf O O O Li Li O Li Li Sc O Li Sc Li O", "tags": "01001000000011111010000110011010001111010101011010101011001001100001111011121212221222222221112211222112122112121211121212221112211121211112122111111111111111", "positions_angstrom": [[1.001, 0.464, 6.432], [0.545, 9.26, 10.323], [0.733, 9.462, 5.806], [10.414, 1.648, 6.091], [3.657, 5.345, 14.925], [9.079, 9.995, 8.77], [3.467, 5.588, 7.645], [7.79, 6.24, 5.444], [2.524, 7.428, 5.819], [0.857, 7.606, 7.757], [3.625, 1.691, 6.896], [9.263, 5.832, 6.027], [9.53, 1.948, 12.503], [4.501, 6.549, 15.611], [6.675, 1.416, 12.544], [6.368, 3.97, 11.76], [7.101, 6.626, 11.78], [1.061, 4.887, 7.994], [10.361, 7.737, 12.417], [0.24, 6.236, 8.387], [2.949, 3.075, 7.383], [9.174, 3.035, 8.124], [0.988, 7.881, 6.155], [7.557, 5.072, 11.494], [1.314, 4.836, 10.803], [4.939, 6.402, 5.496], [7.831, 2.153, 6.066], [0.219, 2.169, 11.492], [0.566, 6.126, 10.025], [4.55, 7.909, 7.576], [5.083, 1.972, 10.402], [6.599, 3.22, 8.124], [0.977, 0.293, 8.038], [2.572, 4.368, 8.257], [6.461, 2.372, 11.317], [0.057, 10.433, 9.328], [8.941, 4.656, 14.173], [7.352, 8.95, 10.634], [10.41, 6.859, 5.434], [6.015, 6.635, 15.027], [3.802, 6.824, 6.611], [7.709, 2.29, 10.269], [9.294, 2.764, 6.5], [7.989, 4.813, 9.927], [5.089, 1.95, 6.228], [6.228, 7.831, 11.15], [2.615, 4.224, 9.896], [7.906, 3.385, 9.101], [0.202, 3.675, 10.843], [3.947, 0.714, 8.129], [5.19, 8.447, 12.221], [9.305, 6.053, 7.651], [0.009, 1.274, 10.165], [6.349, 5.993, 7.606], [1.819, 5.095, 12.316], [3.852, 9.386, 11.922], [7.565, 9.588, 9.1], [6.233, 4.165, 5.669], [0.782, 9.905, 13.004], [6.339, 5.727, 6.0], [6.504, 0.295, 8.874], [4.963, 0.61, 9.427], [0.942, 8.766, 11.835], [2.498, 0.951, 5.984], [7.126, 8.416, 8.081], [6.422, 2.822, 6.537], [9.533, 4.225, 5.775], [8.793, 4.97, 12.541], [5.503, 7.21, 9.858], [3.521, 10.425, 13.109], [4.281, 10.052, 10.456], [5.906, 7.376, 8.311], [1.756, 3.585, 18.244], [9.049, 3.247, 18.403], [6.886, 1.089, 15.303], [8.869, 7.081, 22.137], [5.464, 8.173, 18.251], [1.865, 8.336, 20.552], [8.505, 5.999, 15.015], [1.868, 0.361, 20.747], [3.618, 9.748, 21.036], [5.367, 8.336, 20.554], [7.132, 5.692, 16.543], [0.121, 5.932, 22.56], [3.618, 3.125, 22.507], [8.868, 5.609, 20.751], [0.118, 8.371, 22.509], [5.366, 3.085, 20.551], [7.114, 3.124, 22.507], [7.117, 8.374, 22.512], [3.619, 0.684, 22.561], [0.532, 7.673, 15.548], [3.632, 4.06, 18.834], [2.595, 2.496, 14.636], [3.618, 4.496, 21.036], [0.118, 9.746, 21.039], [1.674, 10.22, 15.932], [4.881, 6.454, 17.231], [0.118, 3.123, 22.505], [7.117, 0.684, 22.566], [1.868, 3.086, 20.551], [3.588, 8.934, 18.343], [0.195, 4.502, 18.96], [3.618, 5.934, 22.563], [7.065, 9.551, 18.921], [8.867, 8.336, 20.554], [5.37, 0.36, 20.747], [2.088, 4.326, 14.378], [1.518, 4.353, 16.423], [5.367, 5.61, 20.748], [1.88, 6.69, 17.512], [7.117, 9.746, 21.041], [0.51, 2.11, 18.002], [1.869, 7.081, 22.134], [5.445, 3.328, 18.335], [8.958, 4.622, 16.998], [6.914, 0.32, 17.082], [8.867, 0.36, 20.752], [8.842, 9.49, 16.644], [5.368, 1.831, 22.134], [8.167, 3.301, 14.492], [8.868, 1.832, 22.136], [5.367, 7.081, 22.137], [7.116, 5.935, 22.561], [5.899, 9.155, 16.608], [2.368, 8.452, 16.761], [8.524, 1.497, 17.68], [0.118, 0.684, 22.561], [1.869, 1.833, 22.134], [5.51, 1.47, 17.909], [9.97, 6.907, 18.188], [0.16, 6.002, 16.586], [7.116, 4.497, 21.036], [10.482, 9.7, 18.792], [0.119, 4.497, 21.035], [7.289, 7.065, 17.991], [5.999, 4.04, 16.556], [10.093, 0.75, 14.96], [8.87, 8.465, 18.414], [1.87, 5.611, 20.744], [8.286, 1.153, 13.855], [3.614, 8.375, 22.506], [8.867, 3.085, 20.552], [1.913, 0.725, 14.063], [2.546, 8.427, 11.718], [8.292, 9.571, 13.688], [7.199, 4.112, 18.942], [0.088, 6.015, 12.799], [6.476, 8.576, 14.799], [1.668, 1.916, 12.189], [8.618, 8.411, 12.212], [6.42, 2.906, 15.151], [9.994, 9.164, 14.601], [3.635, 7.909, 15.395], [1.273, 7.021, 19.204], [10.332, 0.452, 17.091], [3.197, 2.468, 11.147], [0.074, 4.787, 14.385]]}, "structure_after_r2SCAN": {"cell_angstrom": [10.5, 10.5, 28.0], "elements": "Si O O O O O O O O O Si Si O Si O O O O O Si O O Si Si Si O O Si O O O O O Si Si Si Si O O O Si O Si O O Si O Si O O O O O O O Si Si O O Si O Si Si O O Si O O O O O Si Hf Hf O Hf Hf O O O Hf O Hf O O O O O O O O O O O Hf Hf O O O O O O O O O O O Hf O O O Hf O Hf Hf O Hf O O Hf O Hf Hf O O Hf O O Hf O O Hf Hf O Hf O O O Hf O Hf O O Hf O O O Li Li O Li Li Sc O Li Sc Li O", "tags": "01001000000011111010000110011010001111010101011010101011001001100001111011121212221222222221112211222112122112121211121212221112211121211112122111111111111111", "positions_angstrom": [[1.001, 0.464, 6.432], [0.588, 9.213, 10.243], [0.733, 9.462, 5.806], [10.414, 1.648, 6.091], [3.738, 5.447, 14.677], [9.079, 9.995, 8.77], [3.467, 5.588, 7.645], [7.79, 6.24, 5.444], [2.524, 7.428, 5.819], [0.857, 7.606, 7.757], [3.625, 1.691, 6.896], [9.263, 5.832, 6.027], [9.511, 2.087, 12.377], [4.572, 6.654, 15.371], [6.669, 1.416, 12.484], [6.397, 3.986, 11.731], [7.128, 6.626, 11.751], [1.061, 4.887, 7.994], [10.412, 7.821, 12.418], [0.24, 6.236, 8.387], [2.949, 3.075, 7.383], [9.174, 3.035, 8.124], [0.988, 7.881, 6.155], [7.594, 5.083, 11.45], [1.326, 4.873, 10.743], [4.939, 6.402, 5.496], [7.831, 2.153, 6.066], [0.239, 2.241, 11.412], [0.572, 6.175, 10.008], [4.55, 7.909, 7.576], [5.08, 1.999, 10.366], [6.599, 3.22, 8.124], [0.977, 0.293, 8.038], [2.572, 4.368, 8.257], [6.462, 2.389, 11.278], [0.064, 10.416, 9.316], [9.028, 4.714, 14.05], [7.363, 8.944, 10.622], [10.41, 6.859, 5.434], [6.082, 6.752, 14.783], [3.802, 6.824, 6.611], [7.717, 2.284, 10.248], [9.294, 2.764, 6.5], [7.987, 4.828, 9.877], [5.089, 1.95, 6.228], [6.242, 7.826, 11.145], [2.657, 4.255, 9.884], [7.906, 3.385, 9.101], [0.232, 3.704, 10.684], [3.947, 0.714, 8.129], [5.223, 8.458, 12.222], [9.305, 6.053, 7.651], [0.046, 1.241, 10.168], [6.349, 5.993, 7.606], [1.834, 5.155, 12.235], [3.892, 9.395, 11.896], [7.565, 9.588, 9.1], [6.233, 4.165, 5.669], [0.851, 10.015, 12.844], [6.339, 5.727, 6.0], [6.504, 0.295, 8.874], [4.969, 0.62, 9.418], [1.005, 8.804, 11.769], [2.498, 0.951, 5.984], [7.126, 8.416, 8.081], [6.422, 2.822, 6.537], [9.533, 4.225, 5.775], [8.891, 4.988, 12.408], [5.507, 7.212, 9.857], [3.559, 10.482, 13.026], [4.322, 10.034, 10.426], [5.906, 7.376, 8.311], [1.874, 3.615, 18.035], [9.148, 3.338, 18.128], [6.928, 1.203, 15.129], [8.982, 7.173, 21.85], [5.569, 8.257, 18.002], [1.978, 8.428, 20.265], [8.557, 6.107, 14.776], [1.982, 0.453, 20.46], [3.731, 9.84, 20.749], [5.481, 8.428, 20.267], [7.2, 5.776, 16.288], [0.234, 6.024, 22.273], [3.731, 3.217, 22.22], [8.981, 5.701, 20.464], [0.231, 8.463, 22.222], [5.48, 3.177, 20.264], [7.227, 3.216, 22.22], [7.231, 8.466, 22.225], [3.732, 0.776, 22.274], [0.627, 7.752, 15.398], [3.747, 4.16, 18.571], [2.754, 2.552, 14.511], [3.732, 4.588, 20.749], [0.231, 9.838, 20.752], [1.762, 10.322, 15.798], [4.968, 6.546, 16.988], [0.232, 3.215, 22.218], [7.23, 0.776, 22.278], [1.982, 3.178, 20.264], [3.703, 9.043, 18.128], [0.311, 4.584, 18.667], [3.732, 6.026, 22.276], [7.177, 9.644, 18.652], [8.98, 8.428, 20.267], [5.483, 0.452, 20.46], [2.186, 4.363, 14.24], [1.662, 4.432, 16.239], [5.48, 5.702, 20.461], [2.018, 6.763, 17.325], [7.231, 9.838, 20.754], [0.591, 2.188, 17.748], [1.983, 7.173, 21.847], [5.54, 3.426, 18.062], [9.063, 4.727, 16.739], [6.963, 0.429, 16.889], [8.98, 0.452, 20.465], [8.948, 9.553, 16.379], [5.482, 1.923, 21.848], [8.227, 3.376, 14.369], [8.981, 1.924, 21.849], [5.481, 7.173, 21.85], [7.23, 6.027, 22.274], [5.968, 9.264, 16.372], [2.455, 8.541, 16.582], [8.607, 1.582, 17.43], [0.232, 0.776, 22.274], [1.982, 1.925, 21.847], [5.546, 1.559, 17.689], [10.089, 6.986, 18.005], [0.297, 6.068, 16.426], [7.23, 4.589, 20.749], [10.593, 9.773, 18.525], [0.232, 4.589, 20.748], [7.393, 7.164, 17.718], [6.054, 4.13, 16.278], [10.206, 0.823, 14.745], [8.972, 8.531, 18.143], [1.984, 5.703, 20.457], [8.348, 1.208, 13.73], [3.727, 8.467, 22.219], [8.98, 3.177, 20.265], [1.956, 0.813, 13.969], [2.598, 8.423, 11.678], [8.338, 9.643, 13.521], [7.303, 4.216, 18.645], [0.175, 6.098, 12.753], [6.493, 8.72, 14.552], [1.68, 2.069, 12.146], [8.656, 8.414, 12.118], [6.424, 2.989, 14.869], [10.042, 9.191, 14.419], [3.692, 8.01, 15.181], [1.365, 7.107, 18.978], [10.42, 0.525, 16.871], [3.242, 2.592, 11.137], [0.151, 4.85, 14.284]]}, "run_times": ["melt and quench of 2 cells with the learned potential PET-MAD, 64 runs (158 atoms): 2,094 to 6,253 s each on 4 vCPUs (AMD EPYC, Intel Xeon).", "r²SCAN relaxation, 127 runs (158 atoms): 86 to 1,004 s each on 16 vCPUs (AMD EPYC, Intel Xeon).", "HSE06 single point, 4 runs (158 atoms): 359 to 595 s each on 16 vCPUs (AMD EPYC, Intel Xeon)."]}